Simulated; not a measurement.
{"formula": "FeWO4", "space_group": "P2/c", "property": "relaxed structure and ground state", "method": {"name": "BLYP", "program": "dft", "in_general": "The crystal is relaxed with density functional theory in a plane-wave PAW code, using BLYP, a GGA functional, with spin. DFT starts from a learned potential's guess (PET-MAD or PET-OMat) where that lies near the starting structure, and from the starting structure too where the guess goes far. A few collinear magnetic orders are tried wherever a moment survives, and the relaxation keeps the starting symmetry unless such an order lowers it. All this is at 0 K, for perfectly ordered crystals, without zero-point energy, spin–orbit coupling, a Hubbard U or long-range dispersion forces.", "caveats": ["The ground state's runs didn't search the filling of the open d or f shell, so a state of lower energy, perhaps with a gap, may have been missed."]}, "structure": {"cell": {"a": 4.773, "b": 5.803, "c": 5.041, "beta": 89.45}, "sites": [["Fe", "2e", 0, 0.1555, 0.25], ["W", "2f", 0.5, 0.6759, 0.25], ["O", "4g", 0.2443, 0.1286, 0.6043], ["O", "4g", 0.2845, 0.3876, 0.0701]], "relaxed_in": "BLYP", "starting_structure": "a measured one from the Crystallography Open Database", "before_relaxation": {"space_group": "P2/c", "cell": {"a": 4.73, "b": 5.703, "c": 4.952, "beta": 90}, "sites": [["Fe", "2e", 0, 0.1744, 0.25], ["W", "2f", 0.5, 0.6799, 0.25], ["O", "4g", 0.2462, 0.1256, 0.6096], ["O", "4g", 0.2841, 0.395, 0.066]]}}, "values": {"volume_Å3_per_atom": 11.64, "density_g_per_cm3": 7.22, "formation_energy_eV_per_atom": -1.927, "band_gap_eV": 0.07, "least_direct_gap_eV": 0.07, "magnetic_order": "antiferromagnetic", "net_spin_moment_μB_per_formula_unit": 0.0, "largest_atomic_spin_moment_μB": 3.33}, "measured": ["Measured at an unlisted temperature: a = 4.730 Å, b = 5.703 Å, c = 4.952 Å and β = 90.00° (Zeitschrift für Kristallographie 124, 192, 1967; COD 9008124). The relaxed volume is 4.5% larger. In the measured cell, the relaxed fractional coordinates put every atom within 0.11 Å of its measured place."], "notes_on_the_results": {"notes": ["Relaxed FeWO₄: space group P2/c, 12 atoms in the primitive cell, 11.64 Å³ per atom, 7.22 g/cm³", "Neighbours: Fe has 6 O (2 at 2.11 and 4 at 2.15 Å) [FeO₆ octahedron, angles 80 to 101°]. W has 6 O (2 at 1.83, 2 at 1.94 and 2 at 2.17 Å) [WO₆ octahedron, uneven bonds, angles 76 to 103°]. O1 has 1 W at 1.83 Å and 2 Fe at 2.15 Å. O2 has 2 W at 1.94 and 2.17 Å and 1 Fe at 2.11 Å. The shortest Fe–Fe distance is 3.10 Å, W–W 3.24 Å and Fe–W 3.59 Å.", "Formation energy: −1.927 eV per atom, from ferromagnetic bcc Fe (space group Im-3m), bcc W (space group Im-3m) and O₂ molecules.", "Magnetism: antiferromagnetic, with no net moment. Spins are parallel out to 4.73 Å, and opposed in all of the Fe–Fe pairs at 4.77 Å and in none at 5.04 Å. The spins form alternating (100) layers, 4.8 Å apart. The moments within atomic spheres, whose radii are about 0.4 of each atom's shortest bond and so grow with it, are Fe ±3.33, O1 ±0.05 μB.", "This is the lowest state found from 13 collinear starts. On the structure relaxed from parallel spins, rougher runs with fewer k-points give the states these energies in meV per Fe, by the share of Fe–Fe pairs that are opposed: this order (none at 3.10 Å, none at 4.73 Å and all at 4.77 Å), −13.3; none at 3.10 Å, all at 4.73 Å and all at 4.77 Å, −6.5; none at 3.10 Å, all at 4.73 Å and none at 4.77 Å, −5.7; parallel, 0; all at 3.10 Å, all at 4.73 Å and none at 4.77 Å, +74. With the full k-points, and relaxed only where that promised a gain, this state lies 13.2 meV per Fe below parallel spins. Relaxing this order promised next to no gain, so its structure is the one to which the parallel start relaxed. The list leaves out further states, from +32 up.", "Band gap (BLYP): 0.07 eV, direct. That is in the zone of the magnetic cell, which is twice as large as the crystal's primitive cell and folds its bands."]}, "run_times": {"this_calculation": ["BLYP single point, 8 runs (12 atoms): from 4 s (150 k-points, light settings) to 61 s (150 k-points, spin-polarised, light settings) on 4 vCPUs (Intel Xeon), summing to 3.2 min.", "BLYP single point, 14 runs (spin-polarised): from 5 s (24 atoms, 72 k-points, light settings) to 36 s (12 atoms, 672 k-points) on 16 vCPUs, summing to 3.5 min.", "BLYP relaxation, 2 runs (spin-polarised): 46 s (12 atoms, 300 k-points, 8 steps) and 3.7 min (24 atoms, 128 k-points, 12 steps) on 16 vCPUs (AMD EPYC).", "BLYP single point with band energies, 2 runs (24 atoms, 336 k-points, spin-polarised): 31 s (bands at 25 k-points) and 71 s (bands at 245 k-points) on 16 vCPUs (AMD EPYC).", "Together these used 2.8 vCPU-hours."]}}